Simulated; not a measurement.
{"material": "amorphous SiO₂/largely crystalline HfO₂ with an oxide layer of 75% Tb and 25% Mg", "family": "dipole layers between amorphous silica and largely crystalline hafnia", "design": {"dopant": "Tb", "codopant": "Mg", "share": 25}, "added_cations_1e14_per_cm2": {"Mg": 1.81, "Tb": 5.44}, "method": "Learned potentials made this structure. NEP89 quenched the two films, and PET-MAD relaxed them, and then, with every mass set to 25 u, melted the middle of the stack at 5000 K, held it at 3200 K for 4.5 ps, cooled it to 1400 K in 9 ps and then to 100 K, and relaxed it. r²SCAN in our DFT code at 500 eV (PAW, Γ point, dipole correction) then relaxed it for up to 12 steps, towards 0.12 eV/Å. Atoms tagged 0 stayed where the potentials put them, and those tagged 2 moved as one body. The undoped stacks' and crystalline oxides' values were calculated beforehand in our DFT code, with the same PAW files. A threshold shift is the vacuum step of a blank, which is the same stack with a layer of HfO₂, less this stack's. The learned potential is poor for open 4f shells, so it melted Y in place of Tb, and only the DFT relaxation tells the two apart. There Tb is trivalent, with its 4f electrons held in the core, so their levels are left out of the gap.", "check_against_measurements": "This method missed its check: for six elements, differences between mean shifts were 0.32 V off, where 0.25 was allowed and predicting no change gives 0.44. That supports a large change's direction, and not its size. The other quantities are unchecked. No measured shift was compared for Tb.", "limits": "There is no silicon channel, gate metal or fixed charge, and the layer was put at the interface by hand. The potentials have no explicit long-range electrostatics. PET-MAD's energies favour large dipoles more than r²SCAN's do, so it probably exaggerates differences between layers. The slab's free faces can set its gap. The melt's height is fixed by an assumed volume for each oxide, which the added thickness mostly repeats.", "note": "This is one small glass. Its step scatters from glass to glass by 0.6 to 1.2 V, depending on the layer, so only the mean of many is a prediction. A state's shares are as our DFT code divides it among the atoms, and another division would give other shares.", "caution": "Some of these results are doubtful; see the notes after them.", "zero_of_the_shifts": "The blank only adds HfO₂ to HfO₂, which should shift nothing, yet its vacuum step lies 0.26 ± 0.05 V from that of the stack with no layer, for an unknown cause. So the zero of these shifts is unsure by about that much, and those from the blank were mostly more negative than the measured ones.", "threshold_shift_of_all_cells_V": {"mean": -0.389, "standard_error": 0.071, "cells": 128, "mean_from_the_stack_with_no_layer": -0.124}, "r2SCAN": {"vacuum_step_hafnia_less_silica_eV": -1.399, "slab_gap_eV": 4.134, "highest_filled_state_shares": {"O": 0.95, "Si": 0.04, "Hf": 0.0, "Mg": 0.01, "Tb": 0.0}, "lowest_empty_state_shares": {"O": 0.51, "Si": 0.0, "Hf": 0.42, "Mg": 0.0, "Tb": 0.07}, "threshold_shift_V": -0.245, "largest_force_left_eV_per_angstrom": 0.103, "dopants": {"Mg": {"effective_coordination_number": 4.45, "oxygen_bond_angstrom": 2.031, "share_of_its_oxygens_on_Si": 0.56, "share_of_its_oxygens_on_Hf": 0.44}, "Tb": {"effective_coordination_number": 5.32, "oxygen_bond_angstrom": 2.271, "share_of_its_oxygens_on_Si": 0.3, "share_of_its_oxygens_on_Hf": 0.65}}, "Si_O_Si_bridges": 44, "oxygens_on_one_Si": 8, "O_O_bonds": 0}, "structure_from_the_learned_potentials": {"cell_angstrom": [10.5, 10.5, 29.0], "elements": "O O O O O O Si Si Si O O O Si O Si Si Si Si O O O O O Si O O O Si O O Si O O O Si O O O Si O O Si O O O O O Si Si O Si O O O O O Si O O Si O Si O Si Si Si O O Si O O O O Hf Hf O Hf Hf O O Hf O O O Hf O O O O O O O Hf O Hf O O O O O Hf Hf O O O Hf Hf Hf O Hf O Hf O O O Hf O Hf O O O O O Hf O O O O O Hf O O Hf O Hf O O O Hf O O Hf Hf O Mg Tb O O O O Tb O O O Tb O O Tb Mg Tb O O Tb", "tags": "1100110000001101000110000111010110110110110000010000101110000101010101111222211212222121212221212122212221121111211212122121111222121111111122121111111111111111111", "positions_angstrom": [[0.67, 5.44, 12.229], [2.99, 5.179, 10.671], [2.245, 6.961, 6.069], [9.739, 0.756, 5.282], [1.215, 0.751, 11.11], [7.744, 9.907, 9.428], [4.377, 3.445, 6.85], [8.325, 4.834, 6.63], [2.793, 5.748, 6.997], [3.972, 4.904, 6.218], [1.731, 2.239, 8.92], [9.006, 8.667, 5.61], [4.43, 0.59, 11.657], [3.457, 9.907, 12.063], [6.05, 4.673, 8.858], [9.09, 0.042, 10.069], [5.438, 9.182, 6.686], [8.047, 7.608, 6.407], [8.058, 1.578, 7.053], [1.601, 3.208, 11.428], [3.417, 7.625, 10.877], [2.16, 9.079, 7.819], [0.265, 2.458, 6.859], [9.608, 6.411, 8.641], [4.755, 3.789, 8.41], [7.064, 3.791, 9.821], [3.153, 7.916, 13.694], [0.427, 10.241, 12.109], [3.973, 8.956, 6.011], [8.707, 5.78, 12.85], [6.451, 1.424, 6.93], [8.946, 1.654, 9.815], [2.776, 4.584, 13.383], [10.213, 9.863, 7.489], [9.627, 5.375, 11.586], [9.404, 3.884, 11.041], [1.187, 9.284, 5.412], [5.396, 5.936, 9.695], [5.587, 0.916, 14.558], [9.506, 5.06, 7.743], [9.454, 6.285, 10.246], [2.113, 4.646, 11.925], [5.422, 9.258, 8.329], [1.712, 4.614, 7.469], [3.032, 2.526, 6.736], [6.487, 8.022, 6.28], [5.645, 2.652, 6.218], [3.795, 6.36, 9.892], [9.346, 2.083, 6.193], [3.34, 6.514, 8.31], [2.411, 8.58, 6.283], [6.914, 4.845, 7.477], [9.286, 10.322, 11.699], [8.411, 7.38, 8.016], [10.446, 9.598, 9.755], [0.197, 0.429, 13.548], [2.045, 1.978, 10.504], [0.404, 7.352, 8.412], [8.251, 6.157, 5.693], [1.647, 2.975, 7.491], [6.047, 0.08, 6.127], [2.812, 8.444, 12.214], [5.942, 1.275, 8.463], [8.164, 2.88, 10.678], [10.173, 9.781, 5.868], [6.185, 10.357, 9.266], [8.738, 3.546, 5.709], [5.625, 10.496, 10.755], [0.667, 8.96, 8.433], [7.62, 2.27, 12.028], [1.187, 8.793, 12.123], [3.629, 1.691, 10.778], [1.838, 2.859, 15.351], [2.108, 4.423, 22.186], [9.106, 4.416, 22.192], [0.357, 0.281, 21.894], [0.362, 7.006, 23.287], [7.364, 8.013, 19.51], [5.603, 9.394, 20.0], [7.36, 5.532, 21.907], [9.129, 0.14, 18.232], [7.36, 0.282, 21.901], [5.611, 5.862, 23.718], [0.341, 3.003, 21.703], [3.858, 1.753, 23.287], [9.015, 9.42, 20.038], [2.107, 0.613, 23.704], [3.985, 4.02, 17.89], [5.605, 3.051, 23.671], [2.207, 9.375, 20.024], [2.117, 8.306, 23.65], [3.876, 8.255, 21.698], [0.353, 1.754, 23.286], [0.338, 9.378, 18.174], [3.866, 7.008, 23.286], [6.431, 4.782, 15.236], [9.112, 8.303, 23.664], [7.291, 9.382, 17.968], [2.112, 5.866, 23.71], [2.1, 3.053, 23.653], [5.612, 9.668, 22.182], [0.337, 8.138, 19.673], [9.108, 0.608, 23.712], [3.861, 0.282, 21.892], [5.616, 8.304, 23.662], [7.388, 2.747, 19.577], [5.596, 0.194, 18.411], [5.611, 4.417, 22.195], [5.645, 1.603, 19.872], [3.85, 2.719, 19.58], [2.245, 4.166, 19.986], [5.645, 5.434, 18.444], [5.603, 0.608, 23.71], [9.124, 1.655, 19.647], [9.25, 6.973, 19.462], [7.356, 1.754, 23.294], [3.951, 9.245, 17.989], [9.107, 9.667, 22.185], [0.485, 4.274, 18.072], [9.115, 5.861, 23.716], [3.866, 3.004, 21.705], [9.143, 0.067, 16.271], [3.864, 5.53, 21.902], [2.132, 0.135, 18.292], [4.04, 6.592, 17.914], [5.61, 4.149, 20.033], [7.179, 6.63, 17.982], [9.099, 3.051, 23.67], [7.354, 3.001, 21.709], [2.11, 9.672, 22.178], [0.438, 1.415, 17.898], [0.358, 5.529, 21.901], [3.862, 7.96, 19.532], [2.082, 1.645, 19.789], [0.38, 2.827, 19.525], [9.056, 4.125, 20.016], [2.152, 5.454, 16.115], [7.238, 3.996, 17.936], [2.317, 5.267, 18.079], [5.595, 6.863, 19.917], [0.356, 8.254, 21.701], [7.364, 7.008, 23.293], [7.812, 6.084, 14.643], [7.366, 8.252, 21.704], [7.485, 9.61, 15.72], [3.536, 8.729, 15.686], [7.224, 0.86, 14.551], [7.352, 7.872, 14.967], [9.326, 5.56, 15.839], [5.243, 10.073, 15.444], [3.706, 3.889, 15.262], [3.886, 1.276, 18.078], [1.909, 6.919, 19.238], [4.949, 1.134, 13.091], [0.497, 1.133, 15.557], [7.234, 1.414, 17.856], [2.138, 10.22, 16.255], [7.408, 2.851, 15.881], [8.738, 1.335, 13.282], [0.529, 4.479, 14.772], [9.422, 2.783, 14.845], [5.239, 2.253, 15.414], [9.024, 5.358, 18.056]]}, "structure_after_r2SCAN": {"cell_angstrom": [10.5, 10.5, 29.0], "elements": "O O O O O O Si Si Si O O O Si O Si Si Si Si O O O O O Si O O O Si O O Si O O O Si O O O Si O O Si O O O O O Si Si O Si O O O O O Si O O Si O Si O Si Si Si O O Si O O O O Hf Hf O Hf Hf O O Hf O O O Hf O O O O O O O Hf O Hf O O O O O Hf Hf O O O Hf Hf Hf O Hf O Hf O O O Hf O Hf O O O O O Hf O O O O O Hf O O Hf O Hf O O O Hf O O Hf Hf O Mg Tb O O O O Tb O O O Tb O O Tb Mg Tb O O Tb", "tags": "1100110000001101000110000111010110110110110000010000101110000101010101111222211212222121212221212122212221121111211212122121111222121111111122121111111111111111111", "positions_angstrom": [[0.656, 5.379, 12.152], [2.899, 5.127, 10.465], [2.245, 6.961, 6.069], [9.739, 0.756, 5.282], [1.322, 0.637, 10.883], [7.757, 9.876, 9.363], [4.377, 3.445, 6.85], [8.325, 4.834, 6.63], [2.793, 5.748, 6.997], [3.972, 4.904, 6.218], [1.731, 2.239, 8.92], [9.006, 8.667, 5.61], [4.488, 0.564, 11.62], [3.464, 9.902, 11.931], [6.05, 4.673, 8.858], [9.073, 0.026, 10.027], [5.438, 9.182, 6.686], [8.047, 7.608, 6.407], [8.058, 1.578, 7.053], [1.63, 3.122, 11.449], [3.504, 7.571, 10.828], [2.16, 9.079, 7.819], [0.265, 2.458, 6.859], [9.608, 6.411, 8.641], [4.755, 3.789, 8.41], [7.055, 3.774, 9.805], [3.349, 7.898, 13.556], [0.522, 10.137, 11.881], [3.973, 8.956, 6.011], [8.6, 5.712, 12.702], [6.451, 1.424, 6.93], [8.926, 1.627, 9.753], [2.907, 4.72, 13.143], [10.213, 9.863, 7.489], [9.61, 5.335, 11.512], [9.464, 3.88, 10.858], [1.187, 9.284, 5.412], [5.409, 5.914, 9.711], [5.918, 1.018, 14.424], [9.506, 5.06, 7.743], [9.451, 6.32, 10.235], [2.112, 4.624, 11.772], [5.422, 9.258, 8.329], [1.712, 4.614, 7.469], [3.032, 2.526, 6.736], [6.487, 8.022, 6.28], [5.645, 2.652, 6.218], [3.812, 6.321, 9.847], [9.346, 2.083, 6.193], [3.34, 6.514, 8.31], [2.411, 8.58, 6.283], [6.914, 4.845, 7.477], [9.332, 10.316, 11.643], [8.411, 7.38, 8.016], [10.426, 9.552, 9.758], [0.45, 0.4, 13.285], [2.119, 1.945, 10.466], [0.404, 7.352, 8.412], [8.251, 6.157, 5.693], [1.647, 2.975, 7.491], [6.047, 0.08, 6.127], [2.898, 8.413, 12.116], [5.942, 1.275, 8.463], [8.194, 2.882, 10.609], [10.173, 9.781, 5.868], [6.204, 10.35, 9.238], [8.738, 3.546, 5.709], [5.695, 10.477, 10.742], [0.667, 8.96, 8.433], [7.741, 2.327, 12.013], [1.265, 8.677, 11.966], [3.709, 1.715, 10.78], [2.262, 2.968, 15.114], [2.567, 4.544, 21.712], [9.564, 4.538, 21.718], [0.816, 0.403, 21.421], [0.821, 7.128, 22.814], [7.798, 8.132, 19.037], [6.07, 9.506, 19.532], [7.819, 5.653, 21.434], [9.6, 0.257, 17.811], [7.819, 0.404, 21.427], [6.07, 5.984, 23.245], [0.8, 3.124, 21.23], [4.317, 1.875, 22.813], [9.482, 9.553, 19.581], [2.566, 0.735, 23.23], [4.372, 4.177, 17.416], [6.064, 3.172, 23.198], [2.626, 9.5, 19.597], [2.576, 8.428, 23.177], [4.335, 8.377, 21.225], [0.812, 1.876, 22.812], [0.8, 9.487, 17.714], [4.326, 7.13, 22.813], [6.458, 5.121, 15.367], [9.571, 8.425, 23.19], [7.751, 9.513, 17.533], [2.572, 5.988, 23.236], [2.559, 3.174, 23.18], [6.071, 9.789, 21.709], [0.791, 8.264, 19.216], [9.567, 0.73, 23.238], [4.32, 0.404, 21.419], [6.076, 8.426, 23.188], [7.814, 2.86, 19.133], [6.017, 0.309, 17.899], [6.07, 4.539, 21.721], [6.089, 1.72, 19.386], [4.317, 2.865, 19.108], [2.673, 4.298, 19.53], [6.107, 5.557, 17.78], [6.062, 0.729, 23.236], [9.557, 1.787, 19.202], [9.683, 7.119, 19.05], [7.815, 1.876, 22.82], [4.351, 9.404, 17.666], [9.566, 9.789, 21.711], [0.937, 4.362, 17.579], [9.574, 5.982, 23.242], [4.325, 3.125, 21.232], [9.599, 0.137, 15.864], [4.323, 5.652, 21.428], [2.598, 0.262, 17.9], [4.466, 6.793, 17.355], [6.045, 4.292, 19.494], [7.659, 6.792, 17.448], [9.558, 3.173, 23.196], [7.813, 3.122, 21.235], [2.569, 9.793, 21.705], [0.882, 1.511, 17.499], [0.817, 5.65, 21.428], [4.333, 8.056, 19.11], [2.543, 1.783, 19.365], [0.83, 2.936, 19.073], [9.537, 4.241, 19.581], [2.5, 5.662, 15.748], [7.744, 4.124, 17.529], [2.74, 5.416, 17.673], [6.053, 6.96, 19.351], [0.815, 8.375, 21.228], [7.823, 7.129, 22.82], [7.902, 6.258, 14.515], [7.825, 8.374, 21.23], [7.908, 9.742, 15.428], [4.004, 8.686, 15.484], [7.539, 0.922, 14.319], [7.521, 8.08, 14.618], [9.527, 5.619, 15.458], [5.652, 10.296, 15.502], [4.084, 4.086, 14.945], [4.315, 1.434, 17.625], [2.378, 7.05, 18.83], [5.051, 0.998, 13.068], [0.995, 1.176, 15.188], [7.684, 1.554, 17.384], [2.623, 10.268, 15.884], [7.825, 2.986, 15.552], [9.062, 1.381, 13.11], [0.864, 4.564, 14.575], [9.816, 2.82, 14.544], [5.664, 2.474, 15.08], [9.494, 5.482, 17.685]]}, "notes_on_the_results": {"known_limit": "Where our DFT code holds a lanthanide's 4f shell in the core, it uses pslibrary's PAW files with an added f projector. That projector was set by agreement with VASP, so a repeat in VASP isn't wholly independent. "}, "run_times": ["melt and quench of 2 cells with the learned potential PET-MAD, 64 runs (163 atoms): 2,876 to 5,284 s each on 4 vCPUs (AMD EPYC, Intel Xeon).", "r²SCAN relaxation in our DFT code, 128 runs (163 atoms): 132 to 1,214 s each on 16 vCPUs (AMD EPYC, Intel Xeon).", "HSE06 single point in our DFT code, 4 runs (163 atoms): 536 to 1,090 s each on 16 vCPUs (AMD EPYC, Intel Xeon)."]}